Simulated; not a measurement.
{"fragment": "SiH2SiH2", "formula": "Si2H4", "face": "tetragonal MoSi₂(110)", "about": "Part of a network of reactions for the thermal atomic layer deposition of MoSi2 on itself. The slab was cut from the crystal at rev-vdW-DF2's lattice (a = 3.215, c = 7.867 Å), and is 6.8 Å thick, with its lowest 50% of atoms held and Mo and Si outermost. In rev-vdW-DF2 its surface energy is 8% above that of the lowest face that was tried, (112), at chemical potentials midway between those of the film's equilibria with its two neighbouring solids. In rev-vdW-DF2's tests of this slab with Cl, CO and an adatom, a finer k-mesh than the energies' moved an energy of adsorption by up to 0.005 eV (0.2%), a wider cell (where the site was the same) by 0.007 eV (0.3%), and more held layers by 0.04 eV (2.1%), where the percentages are of those energies' mean size. The film is taken to be this form of the crystal, though it may grow in another, or be amorphous.", "method": "Plane-wave PAW DFT. rev-vdW-DF2 made the structures and vibrations, from starts that learned potentials proposed, and r²SCAN+rVV10, optB88-vdW and RPBE are single points on those structures. optB88-vdW is close kin to rev-vdW-DF2, so their agreement shows little, and RPBE has no dispersion, so it binds large fragments too weakly. A star marks what is adsorbed. Each fragment is alone in its cell on a clean face, where a film that grows is crowded and rough. Energies are electronic, with no zero-point energy unless they say so. The slab is Mo28Si56, with its lowest 42 atoms held, in a cell of 1.25 nm² by 22.5 Å, with a dipole correction. Its k-mesh is 2×2 shifted for structures and 3×3 for energies, which are extrapolated from a Gaussian smearing of 0.2 eV. Each energy had a search for lower electronic states. rev-vdW-DF2's also tested for a magnet, and the other methods have spin only where it found one. Free molecules and solids were relaxed in rev-vdW-DF2 too, in cells and meshes of their own, and each method has one cutoff for them and the slab. Atoms count as bonded within 1.22 times the sum of their covalent radii plus 0.1 Å, and hollows of different stacking aren't told apart. Wavenumbers are with the slab held still, so by the reduced mass the stretch of a bond to one of its atoms is too low, by up to about half where that atom is much the lighter.", "search": "The learned potential PET-MAD relaxed 40 starts, which were made by docking it at random sites. It then tried 16 changes to the lowest. Another learned potential relaxed 96 more starts. DFT relaxed 5 of the proposed structures.", "known_errors": ["Against 9 binding energies of H, O and small molecules on Ru, Rh and Ir, derived from measurements, the mean absolute error was 0.33 eV (29% of the mean size) in rev-vdW-DF2, 0.49 (43%) in r²SCAN+rVV10, 0.33 (29%) in optB88-vdW and 0.29 (25%) in RPBE. In rev-vdW-DF2, all of them were too strong. RPBE's error is mostly that of NH₃ and two alkanes, which it binds too weakly or not at all. In rev-vdW-DF2, 7 differences between them of over 0.2 eV (0.61 on average) were 25% off, and 100% had the right sign. So rev-vdW-DF2 missed our pass mark (0.2 eV and 25%, with differences under 50% off and 85% right in sign). Trends between faces are barely tested. No measured case had a halogen, a precursor or a large ligand, or was on Mo or a compound.", "A random 75 early fragments were searched again, about three times as hard and from another seed. In rev-vdW-DF2 that found a state over 0.1 eV lower (3% of a mean formation energy) in 6 of them, by at most 0.8 eV. The larger ones among them had had about 50 to 65 starts on PET-MAD, where later ones have 112."], "first_starts_that_became_something_else_on_PET-MAD": {"SiH2SiH* + H*": 1}, "formation_energy_eV": {"reaction": "2 SiH4(g) → SiH2SiH2* + 2 H2(g)", "rev-vdW-DF2": -1.89, "r²SCAN+rVV10": -1.93, "optB88-vdW": -1.59, "RPBE": -0.99, "range": "0.94 eV, 59% of their mean size (0.34 eV without RPBE)", "signs": "agree"}, "in_rev-vdW-DF2": {"bonded": "Si to 1 Mo and 1 Si (×2); H to 1 Mo (×2)", "bonds_to_the_slab_Å": {"Si1–Si(s)": [2.36], "Si1–Mo(s)": [2.56], "H3–Mo(s)": [1.85], "Si4–Si(s)": [2.36], "Si4–Mo(s)": [2.56], "H6–Mo(s)": [1.85]}, "own_bonds_Å": {"Si1–H2": 1.5, "Si1–H3": 1.71, "Si1–Si4": 2.36, "Si4–H5": 1.5, "Si4–H6": 1.71}, "bader_charge_e": -0.34, "bader_charges_e": {"Si1": 0.98, "H2": -0.64, "H3": -0.51, "Si4": 0.98, "H5": -0.64, "H6": -0.51}, "work_function_eV": {"clean": 4.45, "with_it": 4.4}, "d_band_centre_of_the_bonded_atoms_when_clean_eV": -0.11, "largest_move_of_a_slab_atom_Å": 0.17, "wavenumbers_cm-1": "102 166 187 300 311 367 395 429 508 520 643 670 1049 1057 1439 1443 2086 2092", "poses_and_their_eV_above_it_on_the_structures_mesh": [["Si to 1 Mo and 1 Si (×2); H to 1 Mo (×2)", 0.0], ["Si to 1 Mo and 2 Si; H to 1 Mo; Si to 1 Mo and 1 Si", 0.24], ["Si to 1 Mo and 1 Si; Si to 1 Mo and 2 Si; H to 1 Mo", 0.25], ["Si to 1 Mo and 1 Si (×2); H to 1 Mo", 0.41]], "structure_Å": "Si1 0.00 0.00 1.99; H2 0.71 -0.64 3.15; H3 1.10 1.28 1.77; Si4 -2.27 0.66 1.99; H5 -2.98 1.29 3.15; H6 -3.37 -0.63 1.77; Si(s) -0.74 -1.07 0.03; Mo(s) 1.03 1.11 -0.07; Si(s) -1.52 1.72 0.02; Mo(s) -3.30 -0.45 -0.07"}, "run_times": ["a search for a fragment's poses with the learned potential PET-MAD (90 atoms): 137 s on 16 vCPUs (AMD EPYC).", "relaxations with a learned potential, and not DFT (90 atoms): 11 s on one shared H100.", "rev-vdW-DF2 relaxation of a slab, 6 runs (84 to 90 atoms): 23 to 279 s each on 16 vCPUs (AMD EPYC, Intel Xeon).", "rev-vdW-DF2 single point on a slab, with a search for lower electronic states, 3 runs (84 to 90 atoms): 35 to 473 s each on 16 vCPUs (AMD EPYC, Intel Xeon).", "r²SCAN+rVV10 single point on a slab, with a search for lower electronic states, 2 runs (84 to 90 atoms): 89 to 251 s each on 16 vCPUs (AMD EPYC, Intel Xeon).", "optB88-vdW single point on a slab, with a search for lower electronic states, 2 runs (84 to 90 atoms): 34 to 63 s each on 16 vCPUs (AMD EPYC, Intel Xeon).", "RPBE single point on a slab, with a search for lower electronic states, 2 runs (84 to 90 atoms): 29 to 101 s each on 16 vCPUs (Intel Xeon).", "rev-vdW-DF2 force constants of an adsorbate by finite differences in the DFT code (90 atoms): 383 s on 16 vCPUs (AMD EPYC)."]}